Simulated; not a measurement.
{"formula": "CsVH2Br8", "space_group": "P-1", "property": "Bader charges", "method": {"name": "r²SCAN+rVV10, with Bader's analysis of the density", "program": "our DFT code", "known_error": "In our tests on over 100 crystals, our DFT code's and VASP's mean charges of an element differed by 0.01 e in the median, and by about 0.3 e at most, in perchlorates, where our DFT code's match a calculation with all the electrons."}, "notes": ["Sites are numbered by element in the order of the structure's list, and are given only where an element's atoms differ by 0.05 e or more.", "A Bader charge is not an oxidation state: in a salt it's usually smaller, and in an alloy it also counts how the atoms share the space.", "Our own script averages the atoms' charges, and gives any maximum of the density on a bond between two like atoms of a non-metal or metalloid to those atoms."], "caution": "The crystal's structure or ground state is in some doubt; see the notes after the results.", "structure": {"cell": {"a": 6.55, "b": 6.414, "c": 9.118, "alpha": 88.81, "beta": 118.41, "gamma": 81.31}, "sites": [["Cs", "1a", 0, 0, 0], ["V", "1b", 0, 0, 0.5], ["H", "2i", 0.5329, 0.6289, 0.7103], ["Br", "2i", 0.0042, 0.3066, 0.3453], ["Br", "2i", 0.2993, 0.1072, 0.7559], ["Br", "2i", 0.312, 0.7905, 0.4546], ["Br", "2i", 0.6672, 0.5553, 0.8896]], "relaxed_in": "r²SCAN+rVV10", "starting_structure": "a calculated one from the Alexandria database"}, "values": {"mean_charges_e": {"Cs": 0.86, "V": 1.78, "H": 0.22, "Br": -0.38}, "charges_of_unlike_sites_e": {"Br1": -0.4, "Br2": -0.44, "Br3": -0.44, "Br4": -0.25}, "mean_basin_volumes_Å3": {"Cs": 36.7, "V": 8.9, "H": 4.5, "Br": 34.6}}, "ground_state": {"method": "r²SCAN+rVV10", "program": "our DFT code", "energy_above_hull_meV_per_atom": 38, "magnetic_order": "none"}, "notes_on_the_results": {"notes": ["The remaining notes are on the crystal's structure and ground state.", "The crystal's relaxation moved far from the starting structure.", "The crystal's strongest bonds, judged by their lengths, formed layers before its relaxation, and now form a three-dimensional network.", "At its size, the gap in r²SCAN+rVV10 is typically 20 to 40% too narrow, by our tests, and can be under half the real one."]}, "run_times": {"this_property": ["Our DFT code, r²SCAN+rVV10 single point with Bader charges (12 atoms, 120 k-points): 29 s on 16 vCPUs (Intel Xeon)."]}}